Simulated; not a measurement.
{"formula": "TlGeRuO6", "space_group": "P312", "property": "relaxed structure and formation energy", "method": {"name": "r²SCAN", "program": "our DFT code", "known_error": "On oxides and halides in our tests, it missed measured formation enthalpies by 0.07 eV per atom and volumes by 1% on average. Its competing phases and elements may have used any of our builds. Put on one zero, their energies agreed within 0.13 meV per atom in nine of ten, but about one magnetic run in fifty ended in another state."}, "notes": ["A learned potential took the relaxation's first steps, and DFT finished it. No distortion of lower symmetry was looked for, except any that an order of spins or orbitals brings, so the crystal may be unstable against one.", "The values with spin–orbit coupling rest on a further run, with no atom moved and the spins started along c. All the others leave it out. In our tests on six compounds, our DFT code and VASP differed by 0.01 eV per atom on average in the coupling's effect on the formation energy.", "The hull is built from a list of measured and predicted phases of these elements, in the same method. Most of those were relaxed by a learned potential and then loosely by DFT, which in a few left the potential's cell as it was.", "In our tests the cohesive energies of 22 transition metals missed by 0.4 eV per atom on average, and a compound carries its elements' errors in proportion.", "Without spin–orbit coupling, which lowers free atoms of Tl, Pb, Bi and Po, the cohesive energy is too high.", "Our list of phases has no other structure of this formula, so none was compared.", "Its gap is called direct or indirect in the zone of the magnetic cell, which is twice as large as the crystal's primitive cell and folds its bands.", "The magnetic orders were compared without spin–orbit coupling, which is strong on Ru, and can change which is lowest.", "r²SCAN can choose the wrong magnetic order, or give one to a crystal that really has none."], "caution": "Some of these results are doubtful; see the notes after them.", "structure": {"cell": {"a": 5.07, "c": 4.707}, "sites": [["Tl", "1a", 0, 0, 0], ["Ge", "1d", "1/3", "2/3", 0.5], ["Ru", "1f", "2/3", "1/3", 0.5], ["O", "6l", 0.0073, 0.3713, 0.2794]], "relaxed_in": "r²SCAN", "before_relaxation": {"source": "a calculated one from the Alexandria database", "space_group": "P312", "cell": {"a": 5.151, "c": 4.797}, "sites": [["Tl", "1a", 0, 0, 0], ["Ge", "1d", "1/3", "2/3", 0.5], ["Ru", "1f", "2/3", "1/3", 0.5], ["O", "6l", 0.0066, 0.3726, 0.2802]]}}, "values": {"formation_energy_eV_per_atom": -1.237, "energy_above_hull_meV_per_atom": 7, "cohesive_energy_eV_per_atom": 4.49, "band_gap_eV": 0.98, "gap_is_direct": true, "least_direct_gap_eV": 0.98, "density_g_per_cm3": 7.51, "volume_Å3_per_atom": 11.64, "magnetic_order": "antiferromagnetic", "kind_of_order_is_decided_in_this_method": true, "net_moment_μB_per_formula_unit": 0.0, "formation_energy_with_spin_orbit_eV_per_atom": -1.224, "band_gap_with_spin_orbit_eV": 0.95, "dimensions_of_bonding": 3, "is_polar": false, "nearest_neighbours_Å": {"Ge–O": 1.89, "Ru–O": 1.94, "Tl–O": 2.28}, "neighbours": {"Tl": "6 O at 2.28 Å [TlO₆ octahedron]", "Ge": "6 O at 1.89 Å [GeO₆ octahedron, angles 82 to 93°]", "Ru": "6 O at 1.94 Å [RuO₆ octahedron, angles 79 to 94°]", "O": "1 Ge at 1.89 Å, 1 Ru at 1.94 Å (Ge–O–Ru 100°) and 1 Tl at 2.28 Å"}, "shortest_distances_of_other_pairs_Å": {"Ge–Ru": 2.93, "Tl–Ge": 3.76, "Tl–Ru": 3.76}, "lowest_mixture_of_other_formulas": [{"formula": "Tl2Ru2O7", "space_group": "Fd-3m", "share_of_atoms": 0.611, "formation_energy_eV_per_atom": -1.04, "structure_is_from": "the Materials Project"}, {"formula": "GeO2", "space_group": "P4_2/mnm", "share_of_atoms": 0.333, "formation_energy_eV_per_atom": -1.818, "structure_is_from": "the Materials Project"}, {"formula": "O2", "space_group": "C2/m", "share_of_atoms": 0.056, "formation_energy_eV_per_atom": -0.028, "structure_is_from": "the Materials Project"}], "energy_above_that_mixture_meV_per_atom": 7}, "notes_on_the_results": {"notes": ["Through its 6 O, Tl shares corners with 6 Ge and 6 Ru. Through its 6 O, Ge shares edges with 3 Ru, and corners with 6 Tl. Through its 6 O, Ru shares edges with 3 Ge, and corners with 6 Tl.", "The formation energy is relative to hcp Tl, diamond Ge, hcp Ru and O₂ molecules.", "A non-collinear magnetic order, of which none was calculated, is likely to be lower.", "Without a U, the gap in r²SCAN of a compound with moments on an open d shell can be several times too narrow."]}, "run_times": {"relaxation_and_ground_state": ["The learned potential PET-MAD, first guess at the structure, which DFT may not use (9 atoms): 10 s on 4 vCPUs (AMD EPYC).", "Our DFT code, r²SCAN single point, 6 runs: from 7 s (9 atoms, 6×6×6 k-mesh, light settings) to 33 s (9 atoms, 8×8×8 k-mesh, spin-polarised) on 4 vCPUs (Intel Xeon), summing to 1.8 min.", "Our DFT code, r²SCAN single point, 5 runs (spin-polarised): from 13 s (18 atoms, 108 k-points, light settings) to 39 s (18 atoms, 180 k-points) on 16 vCPUs, summing to 2.0 min.", "Our DFT code, r²SCAN relaxation, 2 runs (spin-polarised): 16 s (9 atoms, 6×6×6 k-mesh, 6 steps) and 17 s (18 atoms, 45 k-points, 5 steps) on 16 vCPUs (Intel Xeon).", "Our DFT code, r²SCAN single point with band energies, 2 runs (18 atoms, 180 k-points, spin-polarised): 24 s (bands at 19 k-points) and 37 s (bands at 79 k-points) on 16 vCPUs (Intel Xeon).", "Our DFT code, r²SCAN single point with band energies (18 atoms, 32 k-points, bands at 9 k-points, spin-polarised): 22 s on 4 vCPUs (Intel Xeon).", "Our DFT code, r²SCAN+SOC single point with band energies (18 atoms, 32 k-points, bands at 9 k-points): 34 s on 16 vCPUs (Intel Xeon).", "Together these used 76 vCPU-minutes."]}}